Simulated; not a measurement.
{"formula": "BaGaB4O8(OH)·H2O", "space_group": "P-1", "property": "electronic permittivity and Born charges", "method": {"name": "HSE06 perturbation theory, with the ions held, on the structure from r²SCAN", "program": "dft", "known_error": "In our tests of HSE06 on 19 crystals without moments, the electronic permittivity was typically 2% from the measured one, and at worst 35% too low, but no tested crystal was molecular or hydrogen-bonded."}, "notes": ["The indices and the reflectance, at normal incidence, hold well below the gap and above the vibrations, and the polarisability is by Clausius and Mossotti's relation. A single permittivity is a mean over directions, and the single index and the reflectance follow from the mean electronic permittivity. The principal indices are listed lowest first, and the birefringence is their spread.", "Tensors have x along a and y in the plane of a and b, and a Born tensor is that of the atom at its site's listed position, with a row for each direction of the field. An element's sites are numbered in the structure's order.", "The remaining notes are on the crystal's structure and ground state.", "The gap in r²SCAN is typically 20 to 30% too narrow, by our tests."], "caution": "Some of these results are doubtful; see the notes after them.", "structure": {"cell": {"a": 7.092, "b": 7.143, "c": 9.865, "alpha": 106.91, "beta": 91.11, "gamma": 119.21}, "sites": [["Ba", "2i", 0.0793, 0.2934, 0.2065], ["Ga", "2i", 0.3918, 0.9098, 0.1184], ["H", "2i", 0.1416, 0.3301, 0.5282], ["H", "2i", 0.152, 0.1066, 0.4706], ["H", "2i", 0.3786, 0.8253, 0.4042], ["B", "2i", 0.0632, 0.2513, 0.8556], ["B", "2i", 0.2993, 0.6002, 0.7941], ["B", "2i", 0.3741, 0.7619, 0.5902], ["B", "2i", 0.4421, 0.3664, 0.8454], ["O", "2i", 0.0893, 0.4311, 0.8208], ["O", "2i", 0.086, 0.1856, 0.446], ["O", "2i", 0.118, 0.8904, 0.1025], ["O", "2i", 0.2333, 0.2043, 0.856], ["O", "2i", 0.2471, 0.5945, 0.6471], ["O", "2i", 0.3164, 0.6969, 0.4422], ["O", "2i", 0.3664, 0.8247, 0.8987], ["O", "2i", 0.379, 0.6433, 0.1197], ["O", "2i", 0.4613, 0.028, 0.3281], ["O", "2i", 0.47, 0.5428, 0.8034]], "relaxed_in": "r²SCAN", "starting_structure": "a measured one from the Crystallography Open Database"}, "values": {"electronic_permittivity": 2.55, "refractive_index": 1.6, "principal_refractive_indices": [1.565, 1.586, 1.639], "birefringence": 0.074, "reflectance_below_the_gap": 0.053, "electronic_polarisability_Å3_per_formula_unit": 16.7, "electronic_permittivity_tensor": [[2.5, 0.02, 0.02], [0.02, 2.67, -0.06], [0.02, -0.06, 2.48]], "born_charges_e": [{"site": "Ba", "mean": 2.67, "tensor": [[2.71, 0.01, 0.05], [0.04, 2.76, -0.02], [0.06, 0.03, 2.54]]}, {"site": "Ga", "mean": 3.05, "tensor": [[2.89, -0.12, 0.03], [0.17, 3.0, 0.08], [-0.01, -0.07, 3.26]]}, {"site": "H1", "mean": 0.67, "tensor": [[0.32, -0.07, -0.1], [-0.09, 0.84, 0.49], [-0.15, 0.56, 0.85]]}, {"site": "H2", "mean": 0.42, "tensor": [[0.39, 0.03, -0.1], [0.04, 0.53, -0.01], [-0.08, -0.06, 0.34]]}, {"site": "H3", "mean": 0.72, "tensor": [[0.32, -0.01, -0.01], [-0.04, 1.23, -0.44], [0, -0.56, 0.62]]}, {"site": "B1", "mean": 2.12, "tensor": [[2.6, 0.41, -0.21], [0.21, 2.79, -0.58], [-0.11, -0.5, 0.96]]}, {"site": "B2", "mean": 2.43, "tensor": [[2.24, -0.22, 0.06], [-0.37, 2.68, -0.13], [0.06, -0.04, 2.36]]}, {"site": "B3", "mean": 2.05, "tensor": [[0.85, 0.49, 0.2], [0.59, 2.48, -0.15], [0.28, -0.06, 2.82]]}, {"site": "B4", "mean": 2.08, "tensor": [[2.95, 0.16, 0.36], [-0.26, 2.28, -0.44], [0.24, -0.35, 1.0]]}, {"site": "O1", "mean": -1.64, "tensor": [[-1.49, -0.07, 0.01], [0.01, -2.54, 0.4], [-0.03, 0.39, -0.88]]}, {"site": "O2", "mean": -1.08, "tensor": [[-0.71, 0.06, 0.08], [0.06, -1.27, -0.09], [0.11, -0.05, -1.27]]}, {"site": "O3", "mean": -1.77, "tensor": [[-2.22, -0.54, 0.22], [-0.53, -1.84, 0.2], [0.11, 0.14, -1.27]]}, {"site": "O4", "mean": -1.58, "tensor": [[-2.46, -0.46, 0.03], [-0.32, -1.61, 0.07], [0.04, 0.06, -0.66]]}, {"site": "O5", "mean": -1.71, "tensor": [[-0.96, -0.08, -0.01], [-0.15, -2.09, 0.49], [0.06, 0.35, -2.08]]}, {"site": "O6", "mean": -1.46, "tensor": [[-0.69, -0.06, -0.11], [-0.06, -1.39, 0.23], [-0.13, 0.22, -2.31]]}, {"site": "O7", "mean": -1.86, "tensor": [[-1.37, -0.03, 0.09], [-0.09, -2.11, -0.39], [0.1, -0.26, -2.09]]}, {"site": "O8", "mean": -1.73, "tensor": [[-2.27, 0.3, -0.24], [0.47, -1.79, 0.17], [-0.15, 0.12, -1.14]]}, {"site": "O9", "mean": -1.72, "tensor": [[-0.99, -0.22, -0.17], [-0.26, -2.04, -0.26], [-0.24, -0.25, -2.13]]}, {"site": "O10", "mean": -1.64, "tensor": [[-2.12, 0.42, -0.19], [0.6, -1.9, 0.36], [-0.16, 0.31, -0.9]]}]}, "ground_state": {"method": "r²SCAN", "program": "dft", "energy_above_hull_meV_per_atom": 1, "magnetic_order": "none"}, "notes_on_the_results": {"notes": ["The structure's stability wasn't tested in HSE06. In r²SCAN a vibration at Γ is imaginary, at 264i cm⁻¹."]}, "run_times": {"this_property": ["HSE06 single point (38 atoms, 8 k-points): 13 s on 16 vCPUs (Intel Xeon).", "HSE06 DFPT permittivity and Born charges with their ground state (38 atoms, 8 k-points, further k-points of its own for the field's response): 2.3 min on 16 vCPUs (Intel Xeon).", "Together these used 40 vCPU-minutes."]}}